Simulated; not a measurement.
{"formula": "Na2AuSb", "space_group": "Cmcm", "property": "point defect", "of": {"defect": "Na vacancy"}, "method": {"name": "r²SCAN+rVV10 supercell at one k-point, searched from several starting structures in PBEsol, corrected for its size, and set against HSE06's band edges", "program": "VASP 6.6.1, with our DFT code for the band edges and the permittivity, and pydefect 0.10.1 for the correction"}, "notes": ["Charges from +1 to −1 were calculated, in a supercell of 48 atoms whose images lie 10.9 Å apart. There, at one mean-value k-point, away from Γ, VASP relaxed seven defect structures with PBEsol, and then, with r²SCAN+rVV10, the best at each charge that the defect held. A relaxation stops, often at its first step in the second functional, once it is predicted to gain under 4 meV more in the first or 8 meV in the second, and that gain is counted. One that runs out of steps may have up to 50 meV left. The size correction (after Kumagai and Oba) uses a static permittivity of 11 to 29 by axis.", "The remaining notes are on the crystal's structure and ground state.", "Without spin–orbit coupling, a narrow gap in r²SCAN+rVV10 of a compound of Sb, Te, Hg or Tl can be too wide as well as too narrow.", "With spin–orbit coupling a gap in r²SCAN+rVV10 is usually too narrow, so it needn't be nearer the real one than the gap without."], "values": {"host_band_gap_eV": 0.67, "stable_charges": [0, -1], "transition_levels": [{"charges": "0/-1", "above_valence_band_eV": 0.01, "below_conduction_band_eV": 0.65, "kind": "shallow acceptor"}], "formation_energy_with_fermi_level_at_valence_band_top_eV": {"0": 1.16, "-1": 1.17}, "formation_energy_with_fermi_level_in_mid_gap_eV": 0.84, "growth_for_these_energies": {"favours_the_defect": "most", "chemical_potentials_from_elements_at_0_K_eV": {"Na": -0.83}, "in_equilibrium_with": ["solid NaAuSb from Alexandria"]}, "opposite_growth": {"chemical_potentials_from_elements_at_0_K_eV": {"Na": -0.47}, "in_equilibrium_with": ["solid NaAu₂ from the Materials Project", "solid Na₃Sb from the Materials Project"], "adds_to_formation_energy_eV": 0.36}}, "structure": {"cell": {"a": 9.181, "b": 7.519, "c": 5.82}, "sites": [["Na", "8g", 0.1784, 0.3365, 0.25], ["Au", "4a", 0, 0, 0], ["Sb", "4c", 0, 0.7019, 0.25]], "relaxed_in": "r²SCAN+rVV10", "starting_structure": "a measured one from the Crystallography Open Database"}, "ground_state": {"method": "r²SCAN+rVV10", "program": "our DFT code", "energy_above_hull_meV_per_atom": 0, "magnetic_order": "none"}, "notes_on_the_results": {"notes": ["Aligned by the mean electrostatic potential, HSE06's valence-band top lies 0.19 eV below r²SCAN+rVV10's, and its conduction-band bottom 0.02 eV below r²SCAN+rVV10's, whose gap is 0.49 eV with the supercell's settings. These values leave out spin–orbit coupling, which narrows the ground state's gap by 0.15 eV. Unless it is said below, a deep level stays put while those edges move, so its depth changes by that edge's shift.", "The level (0/−1) is shallow: no deeper state of its hole was found by a search that began in PBEsol, and a hydrogen-like model with a calculated band mass of 0.41 free-electron masses binds it by roughly 0.015 eV.", "At a charge of −1, its 4 nearest Sb (at first 3.12 to 3.35 Å away) move about 0.05 Å outwards, its 3 nearest Na (at first 3.28 to 3.45 Å away) move about 0.3 Å inwards, and its 4 nearest Au (at first 3.35 to 3.51 Å away) move about 0.05 Å outwards."], "on_the_method": {"known_error": "This sort of defect wasn't checked systematically, but donors' levels deeper than 0.1 eV were 0.4 eV from measured ones on average, and anion vacancies' 0.6 eV; formation energies were 0.5 eV off for Schottky and Frenkel pairs, nearly all in halides, and a like calculation of neutral oxygen vacancies was 0.8 eV off."}}, "run_times": {"this_property": ["Our DFT code, r²SCAN single point, 2 runs (8 atoms): 9 s (48 k-points) and 17 s (192 k-points) on 4 vCPUs (Intel Xeon).", "Our DFT code, r²SCAN single point with band energies, 2 runs (8 atoms, 120 k-points): 19 s (bands at 64 k-points) and 23 s (bands at 118 k-points) on 4 vCPUs (AMD EPYC).", "Our DFT code, HSE06 single point with band energies (8 atoms, 105 k-points, bands at 7 k-points): 1.9 min on 16 vCPUs (AMD EPYC).", "Our DFT code, r²SCAN single point with band energies (8 atoms, 108 k-points, bands at 4 k-points): 11 s on 4 vCPUs (AMD EPYC).", "Our DFT code, r²SCAN DFPT Γ-point phonons, permittivity and Born charges with their ground state (8 atoms, 192 k-points, 1,200-point k-mesh for the density and further k-points of its own for the field's response): 1.8 min on 16 vCPUs (AMD EPYC).", "pydefect, finite-size charge corrections, 9 runs: 2 to 3 s each on 4 vCPUs, summing to 22 s.", "Its runs, timed or not, include those on the perfect crystal, and any on an element, but not those behind its hull of competing phases."]}}